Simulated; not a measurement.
{"formula": "La2MgO4", "space_group": "Cmce", "property": "Seebeck coefficient against doping and temperature", "of": {"carriers": "electrons"}, "method": {"name": "Boltzmann equation at a constant relaxation time, on HSE06's bands with spin–orbit coupling, as our own script fitted them to its levels and r²SCAN's", "program": "The DFT code and BoltzTraP2 26.3.1", "known_error": "In our only tests with gaps over 1 eV in r²SCAN, on three oxides and TiCoSb, whose gaps reach 2.2 eV, it fell short of all 14 measured coefficients, typically by a third."}, "notes": ["BoltzTraP2 interpolated the bands from 165 k-points that symmetry leaves distinct, and misses further points near the edges by about 1 meV.", "Each mass is that of one parabolic band with as many electrons and the same conductivity or Seebeck coefficient.", "The values without an axis are for grains of all orientations side by side.", "While one sign of carrier conducts, the coefficient depends on how the relaxation time changes with energy, and not on its length. The second set of values has scattering in proportion to the density of states, which in doped crystals missed measurements by more, nearly always falling short, and sometimes had the wrong sign.", "The highest power factor is sought among the dopings of 10¹⁷ to 10²¹ per cm³ that give the coefficient the carriers' own sign, and leave the Fermi level within 0.5 eV of the gap.", "Doping only moves the Fermi level in the static crystal's bands, which is crude at 10²¹ per cm³. Phonon drag and polarons are left out, and whether the crystal can be so doped or so heated isn't calculated.", "The remaining notes are on the crystal's structure and ground state.", "The gap in r²SCAN is typically 20 to 30% too narrow, by our tests."], "values": {"net_doping_per_cm3": [1e+18, 1e+19, 1e+20, 1e+21], "seebeck_coefficient_microvolt_per_K": {"300 K": [-486, -290, -114, -26], "600 K": [-570, -373, -184, -48], "900 K": [-620, -423, -229, -68]}, "seebeck_coefficient_with_scattering_by_density_of_states_microvolt_per_K": {"300 K": [-445, -252, -89, -20], "600 K": [-532, -335, -150, -34], "900 K": [-582, -384, -194, -43]}, "seebeck_coefficient_by_axis_microvolt_per_K": {"a": {"300 K": [-484, -288, -114, -26], "600 K": [-570, -372, -183, -49], "900 K": [-620, -422, -229, -69]}, "b": {"300 K": [-495, -298, -121, -27], "600 K": [-582, -384, -194, -48], "900 K": [-632, -434, -240, -62]}, "c": {"300 K": [-484, -288, -112, -25], "600 K": [-567, -370, -180, -48], "900 K": [-616, -418, -225, -69]}}, "conductivity_over_relaxation_time_1e18_per_ohm_m_s": {"300 K": [0.034, 0.34, 3.4, 36], "600 K": [0.034, 0.34, 3.4, 36], "900 K": [0.034, 0.34, 3.5, 35]}, "conductivity_over_relaxation_time_by_axis_1e18_per_ohm_m_s": {"a": {"300 K": [0.036, 0.36, 3.7, 38], "600 K": [0.036, 0.36, 3.7, 38], "900 K": [0.037, 0.37, 3.7, 37]}, "b": {"300 K": [0.016, 0.16, 1.8, 23], "600 K": [0.018, 0.18, 1.8, 23], "900 K": [0.019, 0.19, 1.9, 21]}, "c": {"300 K": [0.049, 0.49, 4.9, 47], "600 K": [0.049, 0.49, 4.8, 47], "900 K": [0.048, 0.48, 4.8, 46]}}, "fermi_level_above_the_conduction_band_bottom_eV": {"300 K": [-0.08, -0.02, 0.08, 0.41], "600 K": [-0.22, -0.1, 0.05, 0.4], "900 K": [-0.37, -0.19, 0.01, 0.4]}, "conductivity_mass_in_electron_masses": {"300 K": [0.83, 0.83, 0.82, 0.78], "600 K": [0.82, 0.82, 0.82, 0.79], "900 K": [0.82, 0.82, 0.82, 0.81]}, "seebeck_mass_in_electron_masses": {"300 K": [0.94, 0.94, 0.91, 0.87], "600 K": [0.91, 0.91, 0.9, 0.82], "900 K": [0.89, 0.89, 0.89, 0.77]}, "highest_power_factor_over_relaxation_time_1e10_W_per_m_K2_s": {"300 K": 4.6, "600 K": 12, "900 K": 22}, "doping_at_that_power_factor_per_cm3": {"300 K": 7e+19, "600 K": 2e+20, "900 K": 3e+20}, "seebeck_coefficient_at_that_power_factor_microvolt_per_K": {"300 K": -135, "600 K": -134, "900 K": -137}, "gap_of_these_bands_eV": 4.64}, "structure": {"cell": {"a": 5.51, "b": 12.469, "c": 5.601}, "sites": [["La", "8f", 0, 0.1375, 0.4891], ["Mg", "4a", 0, 0, 0], ["O", "8e", 0.25, 0.4861, 0.25], ["O", "8f", 0, 0.1776, 0.0559]], "relaxed_in": "r²SCAN", "starting_structure": "a calculated one from the Alexandria database"}, "ground_state": {"method": "r²SCAN", "program": "dft", "energy_above_hull_meV_per_atom": 35, "magnetic_order": "none"}, "notes_on_the_results": {"notes": ["The bands are r²SCAN's, corrected by a fit to HSE06's own levels at 38 k-points. Near the edges the fit misses a point that is left out of it by about 4 meV, on average.", "The bands have a gap of 4.64 eV, against a gap of 3.61 eV in r²SCAN with spin–orbit coupling. HSE06 places f bands only roughly, so these results would be unreliable if the narrow f bands of La lay near a band edge, which this calculation doesn't tell.", "Within 0.3 eV of their bottom, the conduction bands have minima at the zone-boundary point k = (0, 1, 0) (one valley). Here k is in the reciprocal axes of the conventional cell. Valleys with a barrier of under 15 meV between them count as one."]}, "run_times": {"this_property": ["r²SCAN+SOC single point with band energies, 7 runs (14 atoms, 48 k-points): from 9 s (bands at 8 k-points) to 29 s (bands at 42 k-points) on 16 vCPUs, summing to 2.0 min.", "Gaussian-process model of a hybrid's correction to the bands, 3 runs: 1 to 3 s each on 4 vCPUs (Intel Xeon), summing to 6 s.", "HSE06+SOC single point with band energies, 2 runs (14 atoms, 3×3×3 k-mesh, light settings): 56 s (bands at 12 k-points) and 86 s (bands at 18 k-points) on 16 vCPUs (AMD EPYC).", "BoltzTraP2, band interpolation and Boltzmann transport (14 atoms, 12 bands, 165 irreducible k-points): 6 s on 4 vCPUs (Intel Xeon).", "BoltzTraP2, band interpolation and search for valleys (14 atoms, 12 bands, 165 irreducible k-points): 3 s on 4 vCPUs (Intel Xeon).", "Together these used 70 vCPU-minutes."]}}